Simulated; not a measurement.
{"series": "Ions by the loss of dmamp from Sn(dmamp)X, in the gas", "what_changes": "the ligand X", "about": "These values are gathered from the members' own records, and the series may have further members that aren't given here. A pair of members is compared in the methods that have both. The methods disagree on it if two put it in opposite orders, each by more than any stated margin, and it's otherwise too close to tell if one is within that margin. Signs are counted likewise. A percentage is null where the mean size is within the margin. Agreement between methods doesn't show that they're right.", "quantities": [{"quantity": "the threshold at 0 K of dissociative attachment, with the electron on what is lost, in eV", "methods_and_checks": ["A threshold is the least energy that an electron has to bring for the parts at rest, with no barrier or resonance calculated, and a negative one means that the step gives out energy. Single points in PySCF, in a triple-zeta basis with diffuse functions (quadruple zeta for CCSD(T)), on ωB97X-D3(BJ) structures, with a shared spin–orbit shift and, unless the value is vertical, zero-point energy. A member may never have been made. Each ion has the lowest form that any start reached. Other isomers weren't searched for, and may lie lower. Thresholds of attachment aren't checked against measurements."], "members": [{"member": "e⁻ + SnF(dmamp) → SnF + dmamp⁻ (X = F)", "ωB97M-V": 2.39, "PBE0-D3(BJ)": 2.35, "r²SCAN-D4": 2.34, "B2GP-PLYP-D3(BJ)": 2.51}, {"member": "e⁻ + Sn(OH)(dmamp) → Sn(OH) + dmamp⁻ (X = OH, hydroxo)", "ωB97M-V": 2.28, "PBE0-D3(BJ)": 2.22, "r²SCAN-D4": 2.2, "B2GP-PLYP-D3(BJ)": 2.39}, {"member": "e⁻ + Sn(dmamp)2 → Sn(dmamp) + dmamp⁻ (X = dmamp, 1-dimethylamino-2-methyl-2-propoxo)", "ωB97M-V": 2.15, "PBE0-D3(BJ)": 1.99, "r²SCAN-D4": 1.97, "B2GP-PLYP-D3(BJ)": 2.16}], "agreement": {"margin": 0.05, "all methods": {"on_each_member's_sign": {"agree": 3, "disagree": 0}, "on_each_pair's_order": {"agree": 3, "disagree": 0}}, "PBE0-D3(BJ) against ωB97M-V": {"on_each_member's_sign": {"agree": 3, "disagree": 0}, "on_each_pair's_order": {"agree": 3, "disagree": 0}, "mean_difference": -0.0867, "mean_absolute_difference_as_percent_of_the_mean_size": 3.8, "mean_absolute_difference_in_changes_between_members_as_percent_of_their_mean_size": 50.0}, "r²SCAN-D4 against ωB97M-V": {"on_each_member's_sign": {"agree": 3, "disagree": 0}, "on_each_pair's_order": {"agree": 3, "disagree": 0}, "mean_difference": -0.103, "mean_absolute_difference_as_percent_of_the_mean_size": 4.5, "mean_absolute_difference_in_changes_between_members_as_percent_of_their_mean_size": 54.2}, "B2GP-PLYP-D3(BJ) against ωB97M-V": {"on_each_member's_sign": {"agree": 3, "disagree": 0}, "on_each_pair's_order": {"agree": 3, "disagree": 0}, "mean_difference": 0.08, "mean_absolute_difference_as_percent_of_the_mean_size": 3.5, "mean_absolute_difference_in_changes_between_members_as_percent_of_their_mean_size": 45.8}}}, {"quantity": "the threshold at 0 K of dissociative ionisation, in eV", "methods_and_checks": ["A threshold is the least energy that an electron has to bring for the parts at rest, with no barrier or resonance calculated, and a negative one means that the step gives out energy. Single points in PySCF, in a triple-zeta basis with diffuse functions (quadruple zeta for CCSD(T)), on ωB97X-D3(BJ) structures, with a shared spin–orbit shift and, unless the value is vertical, zero-point energy. A member may never have been made. Each ion has the lowest form that any start reached. Other isomers weren't searched for, and may lie lower. The check that follows covers only the members that are marked as within it. On 16 measured thresholds of dissociative ionisation (of halomethanes, three hydrides and three carbonyls), ωB97M-V is off by a mean of 0.25 eV (2.1%), which passes the limit of 3% that was set beforehand, as do its trends."], "members": [{"member": "e⁻ + SnF(dmamp) → SnF⁺ + dmamp + 2 e⁻ (X = F)", "ωB97M-V": 11.56, "PBE0-D3(BJ)": 11.37, "r²SCAN-D4": 11.36, "B2GP-PLYP-D3(BJ)": 11.76}, {"member": "e⁻ + Sn(OH)(dmamp) → Sn(OH)⁺ + dmamp + 2 e⁻ (X = OH, hydroxo)", "ωB97M-V": 10.89, "PBE0-D3(BJ)": 10.7, "r²SCAN-D4": 10.67, "B2GP-PLYP-D3(BJ)": 11.08}, {"member": "e⁻ + Sn(dmamp)2 → Sn(dmamp)⁺ + dmamp + 2 e⁻ (X = dmamp, 1-dimethylamino-2-methyl-2-propoxo)", "ωB97M-V": 9.41, "PBE0-D3(BJ)": 9.07, "r²SCAN-D4": 9.03, "B2GP-PLYP-D3(BJ)": 9.43}], "agreement": {"margin": 0.05, "all methods": {"on_each_member's_sign": {"agree": 3, "disagree": 0}, "on_each_pair's_order": {"agree": 3, "disagree": 0}}, "PBE0-D3(BJ) against ωB97M-V": {"on_each_member's_sign": {"agree": 3, "disagree": 0}, "on_each_pair's_order": {"agree": 3, "disagree": 0}, "mean_difference": -0.24, "mean_absolute_difference_as_percent_of_the_mean_size": 2.3, "mean_absolute_difference_in_changes_between_members_as_percent_of_their_mean_size": 7.0}, "r²SCAN-D4 against ωB97M-V": {"on_each_member's_sign": {"agree": 3, "disagree": 0}, "on_each_pair's_order": {"agree": 3, "disagree": 0}, "mean_difference": -0.267, "mean_absolute_difference_as_percent_of_the_mean_size": 2.5, "mean_absolute_difference_in_changes_between_members_as_percent_of_their_mean_size": 8.4}, "B2GP-PLYP-D3(BJ) against ωB97M-V": {"on_each_member's_sign": {"agree": 3, "disagree": 0}, "on_each_pair's_order": {"agree": 3, "disagree": 0}, "mean_difference": 0.137, "mean_absolute_difference_as_percent_of_the_mean_size": 1.3, "mean_absolute_difference_in_changes_between_members_as_percent_of_their_mean_size": 8.4}}}, {"quantity": "the threshold at 0 K of dissociative attachment, with the electron on what remains, in eV", "methods_and_checks": ["A threshold is the least energy that an electron has to bring for the parts at rest, with no barrier or resonance calculated, and a negative one means that the step gives out energy. Single points in PySCF, in a triple-zeta basis with diffuse functions (quadruple zeta for CCSD(T)), on ωB97X-D3(BJ) structures, with a shared spin–orbit shift and, unless the value is vertical, zero-point energy. A member may never have been made. Each ion has the lowest form that any start reached. Other isomers weren't searched for, and may lie lower. Thresholds of attachment aren't checked against measurements."], "members": [{"member": "e⁻ + SnF(dmamp) → SnF⁻ + dmamp (X = F)", "ωB97M-V": 3.28, "PBE0-D3(BJ)": 2.93, "r²SCAN-D4": 2.8, "B2GP-PLYP-D3(BJ)": 3.49}, {"member": "e⁻ + Sn(OH)(dmamp) → Sn(OH)⁻ + dmamp (X = OH, hydroxo)", "ωB97M-V": 3.42, "PBE0-D3(BJ)": 3.06, "r²SCAN-D4": 2.91, "B2GP-PLYP-D3(BJ)": 3.63}, {"member": "e⁻ + Sn(dmamp)2 → Sn(dmamp)⁻ (rearranged) + dmamp (X = dmamp, 1-dimethylamino-2-methyl-2-propoxo)", "note": "Sn(dmamp)⁻ has 1 stretched or broken Sn–N bond (5.06 Å). So this value isn't comparable with an intact ion's.", "ωB97M-V": 3.67, "PBE0-D3(BJ)": 3.25, "r²SCAN-D4": 3.1, "B2GP-PLYP-D3(BJ)": 3.86}], "agreement": {"margin": 0.05, "all methods": {"on_each_member's_sign": {"agree": 3, "disagree": 0}, "on_each_pair's_order": {"agree": 3, "disagree": 0}}, "PBE0-D3(BJ) against ωB97M-V": {"on_each_member's_sign": {"agree": 3, "disagree": 0}, "on_each_pair's_order": {"agree": 3, "disagree": 0}, "mean_difference": -0.377, "mean_absolute_difference_as_percent_of_the_mean_size": 10.9, "mean_absolute_difference_in_changes_between_members_as_percent_of_their_mean_size": 17.9}, "r²SCAN-D4 against ωB97M-V": {"on_each_member's_sign": {"agree": 3, "disagree": 0}, "on_each_pair's_order": {"agree": 3, "disagree": 0}, "mean_difference": -0.52, "mean_absolute_difference_as_percent_of_the_mean_size": 15.0, "mean_absolute_difference_in_changes_between_members_as_percent_of_their_mean_size": 23.1}, "B2GP-PLYP-D3(BJ) against ωB97M-V": {"on_each_member's_sign": {"agree": 3, "disagree": 0}, "on_each_pair's_order": {"agree": 3, "disagree": 0}, "mean_difference": 0.203, "mean_absolute_difference_as_percent_of_the_mean_size": 5.9, "mean_absolute_difference_in_changes_between_members_as_percent_of_their_mean_size": 5.1}}}]}